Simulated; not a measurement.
{"formula": "SrSiAs2", "space_group": "C2/c", "property": "spin–orbit splittings at the band edges", "method": {"name": "r²SCAN with spin–orbit coupling", "program": "dft", "known_error": "In our tests on 11 semiconductors with no atom heavier than tellurium, r²SCAN's split-off energies were typically 5% under the measured ones (in Carrier and Wei, arXiv:cond-mat/0403409), while its gaps are usually too narrow, and its spin splittings have had only one test against measurement (Sakano et al., arXiv:1205.3005)."}, "notes": ["The bands, and so the gap, were made self-consistent with spin–orbit coupling, with no atom moved.", "The crystal has an inversion, which with time reversal keeps every level twofold, so no band's spins are split.", "Coordinates of k are in the reciprocal axes of the conventional cell."], "caution": "The crystal's structure or ground state is in some doubt; see the notes after the results.", "structure": {"cell": {"a": 10.697, "b": 10.66, "c": 14.386, "beta": 100.5}, "sites": [["Sr", "8f", 0.0217, 0.174, 0.3927], ["Sr", "8f", 0.2064, 0.4505, 0.1181], ["Si", "8f", 0.1028, 0.1885, 0.659], ["Si", "8f", 0.1445, 0.4375, 0.8379], ["As", "4e", 0, 0.4192, 0.25], ["As", "4e", 0, 0.9435, 0.25], ["As", "8f", 0.0307, 0.3303, 0.9394], ["As", "8f", 0.1937, 0.049, 0.562], ["As", "8f", 0.2388, 0.1927, 0.2475]], "relaxed_in": "r²SCAN+rVV10", "starting_structure": "a calculated one from the Alexandria database"}, "values": {"r²SCAN_gap_without_the_coupling_eV": 1.11, "r²SCAN_gap_with_the_coupling_eV": 1.1, "valence_top_at": "near k = (0.21, 0.19, −0.04)", "conduction_bottom_at": "Γ", "valence_spin_splitting_meV": 0, "valence_spin_splitting_coefficient_α_eV_Å": 0, "conduction_spin_splitting_meV": 0, "conduction_spin_splitting_coefficient_α_eV_Å": 0}, "ground_state": {"method": "r²SCAN+rVV10", "program": "dft", "energy_above_hull_meV_per_atom": 17, "magnetic_order": "none"}, "notes_on_the_results": {"notes": ["Without the coupling, neither edge is a threefold level that lies clear of the other bands, so no split-off energy is given.", "The remaining notes are on the crystal's structure and ground state.", "At its size, the gap in r²SCAN+rVV10 is typically 20 to 40% too narrow, by our tests, and can be under half the real one."]}, "run_times": {"this_property": ["r²SCAN single point (32 atoms, 16 k-points): 17 s on 4 vCPUs (AMD EPYC).", "r²SCAN single point (32 atoms, 50 k-points): 39 s on 16 vCPUs (Intel Xeon).", "r²SCAN single point with band energies, 2 runs (32 atoms, 16 k-points): 28 s (bands at 20 k-points) and 78 s (bands at 52 k-points) on 16 vCPUs (Intel Xeon).", "r²SCAN+SOC single point with band energies (32 atoms, 16 k-points, with a search for the band edges over many further k-points): 73 s on 16 vCPUs (Intel Xeon).", "Together these used 59 vCPU-minutes."]}}